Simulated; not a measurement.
{"material": "AlN with Ca on 12.5% of the cation sites and Sn on 12.5% of the cation sites, stress-free", "wanted": "its permittivity, stiffness and piezoelectric constants", "series": ["AlN with 6 Ca on cation sites and 6 X on cation sites, in a cell of 48 formula units, stress-free: the element X changes", "AlN with 6 X on cation sites and 6 Sn on cation sites, in a cell of 48 formula units, stress-free: the element X changes", "AlN with n Ca on cation sites and n Sn on cation sites, in a cell of 48 formula units, stress-free: the number n changes"], "method": "Plane-wave PAW DFT in our DFT code, at 0 K, in a neutral periodic cell of 48 formula units, Al36Ca6Sn6N48, with a smooth cutoff centred at 570 eV (510 in HSE06). Structures were searched with the learned potential PET-MAD, and relaxed on the forces of r²SCAN+rVV10. The cations are in one fixed quasi-random arrangement. The cell's a and c are relaxed, and it keeps its hexagonal shape. Values in r²SCAN, PBEsol, LDA and HSE06 are each relaxed again in that functional, on its own lattice. Gaps are between the last filled and the first empty level on four k-points that include Γ, after a search for lower electronic states. Optical permittivities and Born charges are by perturbation theory, on k-points that our DFT code refines. The ions' harmonic response, the stiffness and the Berry phases are by finite differences on the k-point (¼, ¼, ¼), and in HSE06 on those four points.", "definitions": "Permittivities are relative and at fixed strain, stiffnesses are at fixed field, and piezoelectric constants are the proper ones. All are those of one domain, with no part from moving walls, hopping defects or a change of phase. Axis 3 is c, from a cation to the anion that it bonds along c, and the tensors are averaged about it. d33f = e33/C33 and e31f = e31 − e33·C13/C33 are a clamped film's, kt² = e33²/(e33² + ε₀·ε33·C33), and the sound speed is the longitudinal one at open circuit. The effective polar frequency is that at which one vibration with all the Born charges' strength would give the ions' part of the permittivity. The shifts are means along axis 3, for a field or a strain along it, and linearity is tested only there. Coordinations are Hoppe's effective ones.", "known_errors": ["Mean errors of r²SCAN+rVV10 against measurements at room temperature, with marks that were set beforehand: undoped wurtzites' stiffness, 5% on 15 values (mark 10%); undoped wurtzites' piezoelectric constants, 17% on 6 values (mark 20%); undoped wurtzites' static permittivity, 8% on 5 values (mark 15%); AlScN's stiffness, 5% on 14 values (mark 10%) and 8% on 6 changes with doping (mark 50%); AlScN's piezoelectric constants e, 10% on 11 values (mark 20%) and 22% on 2 changes with doping (mark 50%); AlScN's piezoelectric constants d, 13% on 7 values (mark 30%); d33 in wurtzite alloys other than AlScN, 57% on 4 values (mark 30%), which misses; their gain in d33, 37% on 6 changes with doping (mark 50%); AlN alloys' coupling, 36% on 7 values (mark 30%) and 65% on 2 changes with doping (mark 50%), which misses; AlN alloys' sound speed, 6% on 5 values (mark 7%) and 20% on 3 changes with doping (mark 50%); AlN alloys' static permittivity, 19% on 8 values (mark 20%); wurtzites' optical permittivity, 12% on 11 values (mark 10%) and 37% on 5 changes with doping (mark 50%), which misses.", "For AlN and its alloys alone, the sizes were off by these amounts: static permittivity −35 to +15% (9 values); constants e −13 to +24% (14 values); constants d −22 to +28% (9 values); coupling −4 to +94% (7 values); stiffness −16 to +14% (19 values); optical permittivity −6 to −3% (3 values).", "Most alloys' measured values are films' or resonators', and laboratories differ by up to about half, so that error may not all be the method's. Strained films, GaN's piezoelectric constants and hosts other than AlN, GaN and ZnO weren't checked against measurements.", "Against denser k-meshes, in three alloys, the semilocal permittivities, stiffnesses and e33 moved by 0.2% at most, and the shears' e by under 2%.", "In 8 polar cells VASP, along our DFT code's patterns of shifts, differed on average by 12.6% in the ions' part of ε33, 1.2% in e33 and 0.3% in C33.", "In 12 nitride alloys, the standard deviation between two or three quasi-random arrangements was 0 to 8% in e33, 1 to 12% in d33f and 0 to 5% in ε33."], "phases": {"wurtzite": {"static_permittivity_33": {"r²SCAN+rVV10": 10.55, "r²SCAN": 10.59, "PBEsol": 11.35, "LDA": 11.04, "HSE06": 10.36}, "static_permittivity_11": {"r²SCAN+rVV10": 9.08, "r²SCAN": 9.11, "PBEsol": 9.72, "LDA": 9.48, "HSE06": 8.92}, "optical_permittivity_33": {"r²SCAN+rVV10": 4.95, "r²SCAN": 4.93, "PBEsol": 5.47, "LDA": 5.35, "HSE06": 4.72}, "optical_permittivity_11": {"r²SCAN+rVV10": 4.76, "r²SCAN": 4.74, "PBEsol": 5.22, "LDA": 5.12, "HSE06": 4.57}, "e33_C_per_m2": {"r²SCAN+rVV10": 1.52, "r²SCAN": 1.46, "PBEsol": 1.57, "LDA": 1.64, "HSE06": 1.49}, "e31_C_per_m2": {"r²SCAN+rVV10": -0.62, "r²SCAN": -0.59, "PBEsol": -0.64, "LDA": -0.67, "HSE06": -0.6}, "e15_C_per_m2": {"r²SCAN+rVV10": -0.36, "r²SCAN": -0.34, "PBEsol": -0.38, "LDA": -0.4, "HSE06": -0.35}, "d33_pm_per_V": {"r²SCAN+rVV10": 7.7, "r²SCAN": 7.4, "PBEsol": 8.8, "LDA": 9.0, "HSE06": 7.6}, "d31_pm_per_V": {"r²SCAN+rVV10": -3.3, "r²SCAN": -3.1, "PBEsol": -3.8, "LDA": -3.8, "HSE06": -3.2}, "d15_pm_per_V": {"r²SCAN+rVV10": -4.0, "r²SCAN": -3.7, "PBEsol": -4.5, "LDA": -4.6, "HSE06": -3.8}, "d33f_pm_per_V": {"r²SCAN+rVV10": 5.3, "r²SCAN": 5.11, "PBEsol": 5.9, "LDA": 5.91, "HSE06": 5.2}, "e31f_C_per_m2": {"r²SCAN+rVV10": -1.18, "r²SCAN": -1.12, "PBEsol": -1.25, "LDA": -1.33, "HSE06": -1.15}, "thickness_coupling_kt2_percent": {"r²SCAN+rVV10": 7.9, "r²SCAN": 7.4, "PBEsol": 8.4, "LDA": 9.0, "HSE06": 7.8}, "C33_GPa": {"r²SCAN+rVV10": 286, "r²SCAN": 285, "PBEsol": 266, "LDA": 278, "HSE06": 286}, "C11_GPa": {"r²SCAN+rVV10": 310, "r²SCAN": 308, "PBEsol": 289, "LDA": 304, "HSE06": 311}, "C12_GPa": {"r²SCAN+rVV10": 128, "r²SCAN": 125, "PBEsol": 123, "LDA": 131, "HSE06": 127}, "C13_GPa": {"r²SCAN+rVV10": 106, "r²SCAN": 104, "PBEsol": 104, "LDA": 111, "HSE06": 106}, "C44_GPa": {"r²SCAN+rVV10": 91, "r²SCAN": 91, "PBEsol": 83, "LDA": 87, "HSE06": 92}, "sound_speed_along_c_km_per_s": {"r²SCAN+rVV10": 8.99, "r²SCAN": 8.97, "PBEsol": 8.71, "LDA": 8.83, "HSE06": 8.98}, "gap_eV": {"r²SCAN+rVV10": 1.52, "r²SCAN": 1.52, "PBEsol": 1.09, "LDA": 1.23, "HSE06": 2.38}, "lattice_constants_A": {"r²SCAN+rVV10": [3.237, 5.146], "r²SCAN": [3.242, 5.156], "PBEsol": [3.243, 5.153], "LDA": [3.217, 5.109], "HSE06": [3.238, 5.145]}, "what_explains_them_in_r²SCAN+rVV10": {"c_over_a": 1.59, "mean_u": 0.384, "least_and_most_buckling_of_a_column_A": [0.25, 0.76], "volume_per_cation_site_A3": 23.35, "density_g_per_cm3": 3.847, "by_element": {"Al": {"coordination": 3.9, "bond_A": 1.903, "bader_charge_e": 2.49, "born_charge_11_33_e": [2.58, 2.68], "shift_against_N_pm_per_MV_per_cm": 0.23, "shift_against_N_pm_per_percent_of_strain": 0.75}, "Sn": {"coordination": 4.0, "bond_A": 2.061, "bader_charge_e": 2.0, "born_charge_11_33_e": [3.19, 3.41], "shift_against_N_pm_per_MV_per_cm": 0.37, "shift_against_N_pm_per_percent_of_strain": 1.71}, "Ca": {"coordination": 4.0, "bond_A": 2.257, "bader_charge_e": 1.43, "born_charge_11_33_e": [2.12, 2.18], "shift_against_N_pm_per_MV_per_cm": 0.31, "shift_against_N_pm_per_percent_of_strain": 2.15}, "N": {"coordination": 3.6, "bond_A": 1.929, "bader_charge_e": -2.3, "born_charge_11_33_e": [-2.6, -2.71]}}, "largest_shear_stress_that_the_held_shape_leaves_GPa": 1.5, "effective_polar_frequency_11_33_per_cm": [583, 533], "ions'_part_of_the_permittivity_33": {"linear": 5.6, "between fields of ±1 MV/cm": 5.59}, "with_the_ions_clamped": {"e33_C_per_m2": -0.43, "C33_GPa": 404}, "ions'_part_of_e33_C_per_m2": {"linear": 1.95, "between strains of ±0.5%": 1.95}}}}, "changes": {"from": "AlN, stress-free", "the wurtzite phase's static permittivity along c": {"r²SCAN+rVV10": 1.4, "r²SCAN": 1.42, "PBEsol": 1.56, "LDA": 1.51, "HSE06": 1.21, "methods_agree_on_the_sign": "yes"}, "the wurtzite phase's e33, in C/m²": {"r²SCAN+rVV10": 0.01, "r²SCAN": 0.0, "PBEsol": -0.02, "LDA": 0.0, "HSE06": -0.04, "methods_agree_on_the_sign": "too close to tell"}, "the wurtzite phase's d33 with its plane clamped, in pm/V": {"r²SCAN+rVV10": 1.38, "r²SCAN": 1.3, "PBEsol": 1.42, "LDA": 1.48, "HSE06": 1.18, "methods_agree_on_the_sign": "yes"}, "the wurtzite phase's thickness coupling kt², in %": {"r²SCAN+rVV10": 1.1, "r²SCAN": 1.0, "PBEsol": 0.8, "LDA": 1.1, "HSE06": 0.7, "methods_agree_on_the_sign": "yes"}, "the wurtzite phase's C33, in GPa": {"r²SCAN+rVV10": -98, "r²SCAN": -99, "PBEsol": -88, "LDA": -93, "HSE06": -95, "methods_agree_on_the_sign": "yes"}}, "r²SCAN+rVV10_structure_of_the_wurtzite_phase": {"cell_A": [[9.711, 0.0, 0.0], [0.0, 11.214, 0.0], [0.0, 0.0, 10.293]], "fractional_positions": {"Al": "0.9955 0.0003 0.9956; 0.1580 0.2544 0.0030; 0.0001 0.1618 0.2490; 0.1608 0.4113 0.2507; 0.9947 0.9999 0.5010; 0.1527 0.2560 0.4992; 0.9937 0.1692 0.7462; 0.1516 0.4148 0.7509; 0.9978 0.4978 0.9952; 0.9980 0.6696 0.2580; 0.1587 0.9250 0.2601; 0.9938 0.5020 0.5094; 0.1484 0.7553 0.5051; 0.9904 0.6651 0.7438; 0.1566 0.9138 0.7425; 0.3268 0.1724 0.2606; 0.5014 0.4117 0.2553; 0.5071 0.2488 0.4956; 0.3261 0.4930 0.0092; 0.5090 0.7419 0.9965; 0.5085 0.9259 0.2625; 0.5164 0.7529 0.5055; 0.5094 0.9044 0.7444; 0.8371 0.2517 0.9907; 0.6705 0.1586 0.2589; 0.6750 0.9961 0.5035; 0.8341 0.2441 0.5061; 0.6717 0.1656 0.7375; 0.8372 0.4156 0.7489; 0.6722 0.5017 0.9971; 0.8349 0.7506 0.9911; 0.8370 0.9236 0.2557; 0.6767 0.5013 0.5108; 0.8372 0.7542 0.5074; 0.6808 0.6685 0.7481; 0.8419 0.9153 0.7476", "Sn": "0.1538 0.7510 0.9948; 0.5021 0.2565 0.0056; 0.3320 0.6691 0.2429; 0.3266 0.4946 0.5023; 0.8395 0.4098 0.2516; 0.6757 0.6729 0.2516", "Ca": "0.3379 0.9955 0.9964; 0.3351 0.9991 0.4894; 0.3245 0.1602 0.7339; 0.5057 0.4128 0.7496; 0.3350 0.6861 0.7531; 0.6706 0.9983 0.9864", "N": "0.9992 0.0022 0.1865; 0.1574 0.2516 0.1921; 0.9951 0.1652 0.4349; 0.1438 0.4191 0.4324; 0.9986 0.0074 0.6863; 0.1317 0.2641 0.6790; 0.9980 0.1672 0.9384; 0.1601 0.4191 0.9448; 0.0082 0.5083 0.1853; 0.1520 0.7585 0.1990; 0.9923 0.6612 0.4407; 0.1350 0.9056 0.4353; 0.9947 0.5021 0.6932; 0.1319 0.7567 0.6836; 0.9863 0.6547 0.9341; 0.1434 0.9166 0.9282; 0.3330 0.0026 0.2314; 0.5058 0.2476 0.2101; 0.3270 0.2047 0.4395; 0.5170 0.4212 0.4403; 0.3335 0.9594 0.7064; 0.5218 0.2337 0.6680; 0.3215 0.1906 0.9532; 0.4997 0.4356 0.9708; 0.3303 0.4851 0.2028; 0.5056 0.7629 0.1854; 0.3331 0.6792 0.4488; 0.5322 0.9022 0.4377; 0.3053 0.4929 0.6937; 0.5359 0.7489 0.6789; 0.3359 0.6571 0.9855; 0.5056 0.8821 0.9213; 0.6715 0.0004 0.2090; 0.8328 0.2382 0.1824; 0.6742 0.1644 0.4404; 0.8346 0.4124 0.4514; 0.6772 0.9982 0.6937; 0.8336 0.2517 0.6898; 0.6753 0.1920 0.9218; 0.8356 0.4170 0.9442; 0.6626 0.4962 0.1876; 0.8480 0.7579 0.1842; 0.6767 0.6621 0.4482; 0.8362 0.9145 0.4426; 0.6960 0.5119 0.6880; 0.8365 0.7528 0.6902; 0.6747 0.6612 0.9448; 0.8575 0.9023 0.9296"}}, "run_times": ["one phase's search with PET-MAD, and its r²SCAN+rVV10 relaxations in our DFT code, 2 runs (96 atoms): 99 to 384 s each on 8 vCPUs (AMD EPYC, Intel Xeon).", "r²SCAN+rVV10 relaxations and responses to fields and strains, for 1 phase, in our DFT code (96 atoms): 930 s on 16 vCPUs (AMD EPYC).", "the phases relaxed again in r²SCAN, in our DFT code, with steps from PET-MAD (96 atoms): 39 s on 8 vCPUs (AMD EPYC).", "r²SCAN relaxations and responses to fields and strains, for 1 phase, in our DFT code (96 atoms): 881 s on 16 vCPUs (AMD EPYC).", "the phases relaxed again in PBEsol, in our DFT code, with steps from PET-MAD (96 atoms): 63 s on 8 vCPUs (AMD EPYC).", "PBEsol relaxations and responses to fields and strains, for 1 phase, in our DFT code (96 atoms): 1,148 s on 16 vCPUs (AMD EPYC).", "the phases relaxed again in LDA, in our DFT code, with steps from PET-MAD (96 atoms): 90 s on 8 vCPUs (Intel Xeon).", "LDA relaxations and responses to fields and strains, for 1 phase, in our DFT code (96 atoms): 875 s on 16 vCPUs (Intel Xeon).", "HSE06 relaxations and responses to fields and strains, for 1 phase, in our DFT code (96 atoms): 4,809 s on 16 vCPUs (AMD EPYC)."]}